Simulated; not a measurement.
{"formula": "C13H22O", "space_group": "P2_1", "property": "orbital make-up of the electronic states", "method": {"name": "r²SCAN+rVV10, with Löwdin's projections of the states", "program": "our DFT code", "known_error": "In our tests on 61 crystals, our DFT code and VASP agreed within 0.05 eV on a centre and 1 point on a share nine times in ten, but another choice of orbitals often changes a share by 10 to 60% of itself, and typically moves a centre by 0.1 eV, or by 0.3 for an early metal's d and 0.7 for a metal's p."}, "notes": ["Our DFT code projects the states on free atoms' orbitals, made orthogonal by Löwdin's method, and our own script averages over energy, so counts and shares are approximate.", "A shell's centre is the mean energy of the middle 80% of its filled states, over all its element's atoms, and its marks are the means around their 10% and 90% points. Its count includes its share of the bonds, so a formally empty shell has one too.", "What a shell has below the lowest energy that is counted, as in the 2s bands of N, O and F, is left out, so its count can be short.", "Energies are from the valence-band top, and states are counted down to −12 eV. A shell may have gaps between its marks, so its centre is a mean and needn't be a level. Weight in a distant band can pull a mark far out, and the centre too.", "The shares of the highest filled and the lowest empty state are means over any states that are degenerate with them. Those within 0.3 eV can differ, since a flatter band nearby can outweigh that state.", "The rest of the states lies in shells that aren't named, such as most elements' outer s, or in no orbital, as between the atoms.", "The remaining notes are on the crystal's structure and ground state.", "In a crystal of molecules, the gap in r²SCAN+rVV10 was typically 35 to 45% narrower than by G₀W₀ in our tests."], "structure": {"cell": {"a": 7.165, "b": 6.105, "c": 13.088, "beta": 104.73}, "sites": [["C", "2a", 0.0114, 0, 0.2902], ["C", "2a", 0.0002, 0.0613, 0.859], ["C", "2a", 0.0575, 0.7566, 0.3125], ["C", "2a", 0.0915, 0.115, 0.7662], ["C", "2a", 0.0744, 0.7051, 0.4286], ["C", "2a", 0.1994, 0.6739, 0.1673], ["C", "2a", 0.2461, 0.683, 0.2875], ["C", "2a", 0.2529, 0.8133, 0.501], ["C", "2a", 0.2869, 0.5491, 0.002], ["C", "2a", 0.3535, 0.5635, 0.1221], ["C", "2a", 0.4171, 0.3392, 0.1703], ["C", "2a", 0.4215, 0.8106, 0.3479], ["C", "2a", 0.4371, 0.8041, 0.4652], ["H", "2a", 0.0041, 0.5401, 0.7928], ["H", "2a", -0.0192, 0.8844, 0.8638], ["H", "2a", 0.0547, 0.2585, 0.5479], ["H", "2a", 0.1208, 0.9641, 0.7279], ["H", "2a", 0.0915, 0.1121, 0.9355], ["H", "2a", 0.1203, 0.1092, 0.3379], ["H", "2a", 0.0864, 0.5275, 0.4394], ["H", "2a", 0.1266, 0.5377, 0.6922], ["H", "2a", 0.1573, 0.448, 0.9775], ["H", "2a", 0.1828, 0.8419, 0.136], ["H", "2a", 0.2286, 0.2016, 0.7931], ["H", "2a", 0.2277, 0.9897, 0.5069], ["H", "2a", 0.2974, 0.2222, 0.1535], ["H", "2a", 0.2525, 0.7112, 0.9668], ["H", "2a", 0.2665, 0.5129, 0.3154], ["H", "2a", 0.2838, 0.7491, 0.5815], ["H", "2a", 0.398, 0.476, 0.9689], ["H", "2a", 0.4098, 0.9843, 0.325], ["H", "2a", 0.4736, 0.3474, 0.256], ["H", "2a", 0.4429, 0.2493, 0.6651], ["H", "2a", 0.4804, 0.671, 0.1417], ["H", "2a", 0.5303, 0.2723, 0.1372], ["O", "2a", 0.4058, 0.3033, 0.4705]], "relaxed_in": "r²SCAN+rVV10", "starting_structure": "a measured one from the Crystallography Open Database"}, "values": {"filled_shells": {"C 2p": {"electrons_per_atom": 3.0, "centre_eV": -4.27, "lower_mark_eV": -8.2, "upper_mark_eV": -1.7}, "H 1s": {"electrons_per_atom": 0.7, "centre_eV": -4.67, "lower_mark_eV": -9.9, "upper_mark_eV": -1.9}, "O 2p": {"electrons_per_atom": 4.6, "centre_eV": -3.27, "lower_mark_eV": -6.6, "upper_mark_eV": -0.1}}, "shares_within_0.3_eV_of_the_valence_band_top_percent": {"O 2p": 59, "C 2p": 32, "H 1s": 5, "the rest": 4}, "shares_within_0.3_eV_of_the_conduction_band_bottom_percent": {"C 2p": 59, "O 2p": 23, "H 1s": 12, "the rest": 6}, "shares_of_the_highest_filled_state_percent": {"O 2p": 59, "C 2p": 34, "H 1s": 4, "the rest": 3}, "shares_of_the_lowest_empty_state_percent": {"C 2p": 61, "O 2p": 20, "H 1s": 12, "the rest": 7}}, "ground_state": {"method": "r²SCAN+rVV10", "program": "our DFT code", "energy_above_hull_meV_per_atom": 78, "magnetic_order": "none"}, "notes_on_the_results": {"notes": ["The remaining notes are on the crystal's structure and ground state.", "Its volume ends 9% smaller than in the measured structure from which it began. The calculation leaves out thermal and zero-point expansion."]}, "run_times": {"this_property": ["Our DFT code, r²SCAN+rVV10 single point with density of states (72 atoms, 48 k-points, 360-point k-mesh for the density of states): 1.9 min on 16 vCPUs (AMD EPYC)."]}}